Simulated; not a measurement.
{"formula": "MnPd14Sb", "space_group": "P4/mmm", "property": "relaxed structure and formation energy", "method": {"name": "r²SCAN", "program": "dft", "known_error": "On magnetic metals in our tests, it missed measured formation enthalpies by 0.08 eV per atom and volumes by 2% on average. Its competing phases and elements may have used any of our builds. Put on one zero, their energies agreed within 0.13 meV per atom in nine of ten, but about one magnetic run in fifty ended in another state."}, "notes": ["A learned potential took the relaxation's first steps, and DFT finished it. No distortion of lower symmetry was looked for, except any that an order of spins or orbitals brings, so the crystal may be unstable against one.", "The values with spin–orbit coupling rest on a further run, with no atom moved and the spins started along c. All the others leave it out.", "The hull is built from a list of measured and predicted phases of these elements, in the same method. Most of those were relaxed by a learned potential and then loosely by DFT, which in a few left the potential's cell as it was.", "In our tests the cohesive energies of 22 transition metals missed by 0.4 eV per atom on average, and a compound carries its elements' errors in proportion.", "The states at the Fermi level are averaged over about 0.1 eV.", "A label such as Pd1 counts that element's sites, in the structure's order.", "The formation energy is relative to antiferromagnetic δ-Mn (lower in r²SCAN than its usual form), fcc Pd (ferromagnetic in r²SCAN, unlike the real metal; the moments lower that metal by about 10 meV per Pd atom) and rhombohedral Sb.", "Our list of phases has no other structure of this formula, so none was compared.", "r²SCAN can give a metal moments that are too large, or that the real one lacks, and can choose the wrong order."], "structure": {"cell": {"a": 5.594, "c": 7.767}, "sites": [["Mn", "1a", 0, 0, 0], ["Pd", "1b", 0, 0, 0.5], ["Pd", "1d", 0.5, 0.5, 0.5], ["Pd", "2e", 0, 0.5, 0.5], ["Pd", "2f", 0, 0.5, 0], ["Pd", "8r", 0.2487, 0.2487, 0.2483], ["Sb", "1c", 0.5, 0.5, 0]], "relaxed_in": "r²SCAN", "before_relaxation": {"source": "a calculated one from the Alexandria database", "space_group": "P4/mmm", "cell": {"a": 5.658, "c": 7.79}, "sites": [["Mn", "1a", 0, 0, 0], ["Pd", "1b", 0, 0, 0.5], ["Pd", "1d", 0.5, 0.5, 0.5], ["Pd", "2e", 0, 0.5, 0.5], ["Pd", "2f", 0, 0.5, 0], ["Pd", "8r", 0.2483, 0.2483, 0.2477], ["Sb", "1c", 0.5, 0.5, 0]]}}, "values": {"formation_energy_eV_per_atom": -0.208, "energy_above_hull_meV_per_atom": 11, "cohesive_energy_eV_per_atom": 4.16, "band_gap_eV": 0.0, "states_at_fermi_level_per_eV_per_atom": 1.01, "unenhanced_sommerfeld_coefficient_mJ_per_K2_per_mol_of_atoms": 2.37, "density_g_per_cm3": 11.38, "volume_Å3_per_atom": 15.19, "magnetic_order": "antiferromagnetic", "kind_of_order_is_decided_in_this_method": true, "net_moment_μB_per_formula_unit": 0.0, "formation_energy_with_spin_orbit_eV_per_atom": -0.206, "band_gap_with_spin_orbit_eV": 0.0, "states_at_fermi_level_with_spin_orbit_per_eV_per_atom": 0.99, "dimensions_of_bonding": 3, "is_polar": false, "nearest_neighbours_Å": {"Mn–Pd": 2.76, "Pd–Pd": 2.76, "Pd–Sb": 2.77}, "neighbours": {"Mn": "12 Pd (8 at 2.76 and 4 at 2.80 Å) [cuboctahedron]", "Pd1, Pd2 and Pd3": "12 Pd at 2.77 to 2.80 Å [cuboctahedron]", "Pd4": "8 Pd at 2.76 Å, 2 Mn at 2.80 Å and 2 Sb at 2.80 Å [cuboctahedron]", "Pd5": "1 Mn at 2.76 Å, 10 Pd at 2.76 to 2.81 Å and 1 Sb at 2.77 Å [cuboctahedron]", "Sb": "12 Pd (8 at 2.77 and 4 at 2.80 Å) [cuboctahedron]"}, "shortest_distances_of_other_pairs_Å": {"Mn–Sb": 3.96}, "lowest_mixture_of_other_formulas": [{"formula": "Pd13Sb2", "space_group": "P-1", "share_of_atoms": 0.469, "formation_energy_eV_per_atom": -0.256, "structure_is_by_analogy": true}, {"formula": "MnPd7", "space_group": "Fm-3m", "share_of_atoms": 0.417, "formation_energy_eV_per_atom": -0.198, "structure_is_from": "OQMD"}, {"formula": "MnPd10", "space_group": "C2/m", "share_of_atoms": 0.115, "formation_energy_eV_per_atom": -0.144, "structure_is_by_analogy": true}], "energy_above_that_mixture_meV_per_atom": 11}, "notes_on_the_results": {"notes": ["The relaxed crystal is itself among the listed phases, one from Alexandria."]}, "run_times": {"relaxation_and_ground_state": ["The learned potential PET-OMat, first guess at the structure, which DFT may not use (16 atoms): 9 s on 4 vCPUs (Intel Xeon).", "r²SCAN single point, 11 runs (spin-polarised): from 22 s (16 atoms, 36 k-points) to 6.8 min (32 atoms, 432 k-points) on 4 vCPUs, summing to 21 min.", "r²SCAN single point (32 atoms, 75 k-points, spin-polarised, light settings): 12 s on 16 vCPUs (AMD EPYC).", "r²SCAN relaxation (16 atoms, 150 k-points, spin-polarised, 5 steps): 47 s on 4 vCPUs (AMD EPYC).", "r²SCAN relaxation (16 atoms, 864 k-points, spin-polarised, 4 steps): 44 s on 16 vCPUs (AMD EPYC).", "r²SCAN relaxation (32 atoms, 432 k-points, spin-polarised, 4 steps): 8 s on one H100 GPU.", "r²SCAN single point with band energies (32 atoms, 432 k-points, bands at 58 k-points, spin-polarised): 94 s on 16 vCPUs (AMD EPYC 9R45).", "r²SCAN single point with density of states (32 atoms, 36 k-points, 288-point k-mesh for the density of states, spin-polarised): 2.8 min on 4 vCPUs (Intel Xeon 6975P-C).", "r²SCAN+SOC single point with density of states (32 atoms, 36 k-points, 288-point k-mesh for the density of states): 9 s on one H100 GPU.", "Together these used 2.3 vCPU-hours and 18 s of an H100."]}}